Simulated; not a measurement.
{"formula": "Au3Sb", "space_group": "Cmcm", "property": "Mössbauer parameters", "of": {"nucleus": "197Au"}, "method": {"name": "r²SCAN", "program": "dft", "known_error": "Those of linear gold(I) were 11 to 38% too small, and those of square-planar gold(III) up to 1.9 mm/s off, most of all where the measured one is near zero."}, "notes": ["Spin–orbit coupling is left out, which can move the gradients at and beside Au and Sb. In our tests it moved some heavy elements' by next to nothing, and Bi's in Bi₂Se₃ by over half."], "values": {"sites": {"Au1": {"isomer_shift_mm_per_s": null, "quadrupole_splitting_mm_per_s": 0.87, "Vzz_1e21_V_per_m2": 7.66, "asymmetry": 0.69, "Vzz_axis": "along a"}, "Au2": {"isomer_shift_mm_per_s": null, "quadrupole_splitting_mm_per_s": -0.49, "Vzz_1e21_V_per_m2": -4.56, "asymmetry": 0.23, "Vzz_axis": "along c"}}}, "structure": {"cell": {"a": 6.927, "b": 9.891, "c": 4.629}, "sites": [["Au", "4c", 0, 0.1901, 0.25], ["Au", "8g", 0.2098, 0.9166, 0.25], ["Sb", "4c", 0, 0.6451, 0.25]], "relaxed_in": "r²SCAN", "starting_structure": "a calculated one from the Alexandria database"}, "ground_state": {"method": "r²SCAN", "program": "dft", "energy_above_hull_meV_per_atom": 116, "magnetic_order": "none"}, "notes_on_the_results": {"notes": ["The parameters are for atoms at rest. Velocities are for the γ ray of 77.3 keV. The splitting has the sign of eQVzz, for the ground level's tabulated quadrupole moment Q of +547 mb (Stone, IAEA, INDC(NDS)-0833, 2021). A site's number counts its element's sites in the structure's order.", "At Au1 the isomer shift comes out as +0.42 mm/s.", "At Au2 the isomer shift comes out as +0.05 mm/s.", "By Löwdin's projections in the DFT code, Au1's d orbitals hold 9.73 electrons, and dxy + dx²−y² − (dxz + dyz)/2 − dz² is −0.05, with z along the axis of Vzz; Au2's d orbitals hold 9.74 electrons, and dxy + dx²−y² − (dxz + dyz)/2 − dz² is 0.00, with z along the axis of Vzz. These counts move charge from anions to cations, so they compare only between sites with like neighbours, and to about 0.03 electron. A positive imbalance makes Vzz more positive, but uneven p orbitals, which aren't counted, often outweigh it.", "The isomer shift is against a source in Pt, from the density at the nucleus by a straight line that is fitted to the measured shifts of 12 sites. It misses those by nearly a fifth of their range, so the shift isn't given as a value.", "The remaining notes are on the crystal's structure and ground state.", "Another structure of this formula, one from Alexandria in space group Pnma, lies 47 meV per atom below the crystal."]}, "run_times": {"this_property": ["r²SCAN single point with electric field gradients (8 atoms, 2,496 k-points): 93 s on 4 vCPUs (Intel Xeon).", "r²SCAN single point with electric field gradients on a coarser k-mesh as a check (8 atoms, 1,134 k-points): 88 s on 4 vCPUs (Intel Xeon).", "r²SCAN single point (8 atoms, 588 k-points): 58 s on 4 vCPUs (Intel Xeon).", "Together these used 16 vCPU-minutes."]}}